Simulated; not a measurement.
{"material": "amorphous Ge₂₈Sb₂₇Te₂₃Se₂₂", "family": "selector and phase-change alloys", "design": {"base": "Se", "second": "Ge", "second_percent": 28, "third": "Te", "third_percent": 23, "fourth": "Sb", "fourth_percent": 27}, "nominal_atomic_percent": {"Ge": 28.0, "Sb": 27.0, "Se": 22.0, "Te": 23.0}, "method": "One cell of this glass, which learned potentials quenched from the melt and DFT then relaxed. One cell's values scatter about the glass's. The melts were cooled under a load, which was chosen to bring six trial glasses near their measured densities. So fast a quench leaves more disorder than a real glass has, and the composition may really crystallise or unmix. VASP then calculated the cells in r²SCAN+rVV10 at one k-point, without spin. A cell counts as relaxed if no force is over 0.15 eV/Å. A learned potential proposes how the ions follow a strain or a field, and directions in which it slides are pinned. That can leave one cell's modulus a fifth too high. The moduli are Voigt's averages, an upper bound. Neighbours are counted within 0.4 Å of the sum of their covalent radii but not across four-membered rings, and their means are over the atoms. The mean bond length averages each kind of bond's median. The formation energy is from the elements' crystals and molecules, whose runs had their own cutoff and k-meshes, with no correction. The electrons' responses are plain r²SCAN's. The spectrum is of independent electrons on a finer mesh, with the empty bands raised by HSE06's shift. Tauc's line is fitted where α is 100,000 to 400,000 per cm. The index is at 1550 nm, from that spectrum alone. The index leaves out the defects' absorption, below the Tauc gap or under 0.25 eV in r²SCAN. A nearly gapless cell's index can be a fifth from the others'.", "check_against_measurements": {"summary": "Against measurements on chalcogenide films and glasses, this method's mean error, and its root-mean-square error in a change, were: density 3% low and 4% (32 cases, and 1 with no value); Young's modulus 14% low and 20% (32 cases); index 7% high and 11% (18 cases); dielectric constant κ 4% high and 24% (8 cases, and 2 with no value); Tauc gap 22% low and 29% (27 cases). Over amorphous materials of all sorts, they were 1% high and 2% for 50 bond lengths, and 1% high and 13% for 53 coordination numbers. Between like materials the Tauc gap did no better than predicting no change. There were too few cases to judge dielectric constant κ. No formation energy or thermal conductivity was compared.", "properties": {"density": {"bar": "met", "least_change_taken_as_resolved": "10%"}, "Young's modulus": {"bar": "missed, with an error in a change of 20%, against a bar of 13% and 44% for predicting no change", "least_change_taken_as_resolved": "22%"}, "refractive index": {"bar": "missed, with an error in a change of 11%, against a bar of 3.5% and 22% for predicting no change", "least_change_taken_as_resolved": "13%"}, "mean bond length": {"bar": "missed, with an error in a change of 2.7% among films, against a bar of 2% and 22% for predicting no change", "least_change_taken_as_resolved": "4%"}, "mean coordination number": {"bar": "missed, with an error in a change of 13% (15% among films), against a bar of 10% and 69% for predicting no change", "least_change_taken_as_resolved": "17%"}}, "failed": {"Tauc gap, between like materials": "an error in a change of 29%, against a bar of 9% and 24% for predicting no change"}}, "atoms_in_the_cell": {"Ge": 27, "Sb": 26, "Se": 21, "Te": 22}, "density_g_per_cm3": 5.406, "youngs_modulus_gpa": 26.041, "mean_coordination": 2.875, "mean_bond_length_angstrom": 2.681, "formation_energy_ev_per_atom": -0.016, "refractive_index": 4.531, "tauc_gap_ev": 0.604, "bulk_modulus_gpa": 19.584, "shear_modulus_gpa": 10.185, "electronic_dielectric_constant": 15.982, "hse06_gap_between_levels_at_gamma_ev": 0.893, "failures": [], "structure_from_the_learned_potential": {"cubic_cell_side_angstrom": 14.298, "positions_angstrom": {"Ge": [[11.316, 12.063, 11.188], [0.859, 2.926, 9.904], [1.96, 5.939, 2.397], [3.661, 13.031, 6.864], [2.374, 6.534, 8.976], [3.931, 2.517, 3.613], [6.93, 4.706, 14.135], [12.853, 6.223, 10.235], [12.451, 10.644, 3.982], [8.781, 7.761, 13.063], [13.031, 6.248, 0.655], [5.291, 13.388, 1.273], [7.309, 0.598, 4.592], [2.251, 5.132, 12.264], [9.278, 5.842, 4.899], [11.128, 6.548, 12.917], [1.731, 2.33, 6.266], [14.114, 11.187, 0.547], [8.016, 3.809, 5.647], [4.482, 4.163, 13.693], [1.948, 11.504, 5.838], [4.048, 8.954, 11.235], [3.534, 13.064, 11.791], [8.347, 11.606, 4.216], [8.187, 13.201, 9.45], [13.781, 0.223, 12.41], [4.791, 1.65, 13.591]], "Sb": [[11.395, 13.938, 1.979], [10.053, 6.237, 2.412], [12.551, 1.825, 5.003], [10.48, 3.379, 2.218], [7.948, 10.902, 8.057], [14.059, 11.956, 7.333], [11.694, 1.875, 12.468], [0.026, 4.558, 3.749], [10.221, 9.57, 9.276], [2.203, 8.834, 6.389], [3.588, 10.265, 0.587], [4.981, 8.928, 7.229], [4.896, 13.558, 4.478], [8.109, 2.32, 10.653], [7.159, 8.761, 0.718], [0.551, 9.893, 2.799], [7.666, 14.048, 11.974], [9.143, 1.454, 6.365], [13.736, 3.278, 7.386], [7.013, 1.001, 8.297], [9.072, 7.01, 8.348], [4.06, 11.662, 9.198], [10.793, 1.909, 9.691], [5.409, 6.455, 5.698], [10.134, 11.687, 0.653], [13.222, 3.578, 1.272]], "Se": [[10.437, 13.79, 12.87], [1.112, 6.849, 0.336], [2.963, 4.203, 9.909], [3.318, 4.002, 1.605], [8.419, 13.594, 2.851], [12.539, 8.132, 11.578], [9.307, 12.247, 6.265], [2.669, 0.722, 7.806], [13.078, 0.747, 7.256], [6.719, 0.96, 0.514], [1.974, 7.45, 11.281], [12.076, 10.333, 13.919], [12.154, 13.034, 4.273], [1.847, 12.044, 3.496], [3.234, 0.225, 0.416], [5.101, 0.726, 11.304], [14.185, 6.478, 8.33], [10.581, 13.581, 9.199], [7.269, 6.068, 12.187], [13.698, 12.687, 10.97], [3.338, 3.972, 5.497]], "Te": [[6.963, 6.235, 2.022], [6.595, 4.614, 7.625], [5.562, 11.692, 13.336], [10.378, 5.315, 10.327], [1.556, 10.32, 9.011], [4.7, 7.884, 13.722], [14.055, 13.835, 0.732], [5.441, 7.412, 9.576], [8.441, 9.812, 11.475], [6.745, 2.95, 3.448], [3.331, 7.898, 3.546], [5.83, 10.9, 4.241], [13.801, 4.34, 11.832], [9.295, 3.455, 13.955], [12.619, 9.69, 6.42], [0.937, 1.421, 3.933], [1.567, 10.727, 12.991], [11.148, 6.123, 6.633], [7.831, 7.944, 5.414], [9.972, 9.855, 3.024], [12.797, 7.058, 3.27], [1.761, 1.307, 11.855]]}}, "structure_relaxed_by_dft": {"cubic_cell_side_angstrom": 14.336, "positions_angstrom": {"Ge": [[11.383, 12.059, 11.185], [0.756, 3.008, 10.063], [2.124, 5.823, 2.42], [3.662, 13.103, 6.832], [2.391, 6.444, 9.066], [3.931, 2.366, 3.632], [6.926, 4.819, 14.269], [12.885, 6.314, 10.424], [12.67, 10.574, 3.704], [8.576, 7.851, 12.873], [13.172, 6.212, 0.641], [5.502, 13.182, 0.995], [7.269, 0.595, 4.566], [2.186, 5.169, 12.426], [9.296, 5.849, 4.997], [10.938, 6.749, 12.978], [1.8, 2.275, 6.282], [14.09, 11.035, 0.655], [7.924, 3.855, 5.646], [4.494, 4.104, 13.773], [1.924, 11.521, 5.904], [3.826, 9.027, 11.359], [3.554, 13.149, 11.75], [8.417, 11.685, 4.199], [8.135, 13.254, 9.387], [13.813, 0.256, 12.517], [4.861, 1.597, 13.648]], "Sb": [[11.405, 13.973, 1.896], [10.167, 6.277, 2.517], [12.741, 1.788, 4.86], [10.565, 3.408, 2.216], [8.05, 10.937, 8.02], [14.035, 11.983, 7.403], [11.6, 1.724, 12.633], [0.105, 4.653, 3.846], [10.43, 9.662, 9.236], [2.121, 8.903, 6.65], [3.419, 10.419, 0.678], [4.951, 9.081, 7.388], [4.869, 13.54, 4.374], [8.107, 2.396, 10.532], [7.069, 8.937, 0.557], [1.302, 9.48, 2.505], [7.558, 14.142, 11.905], [9.119, 1.514, 6.302], [13.761, 3.213, 7.285], [7.013, 1.045, 8.228], [9.13, 7.145, 8.475], [4.165, 11.82, 9.183], [10.845, 1.935, 9.82], [5.553, 6.609, 5.846], [10.083, 11.69, 0.648], [13.382, 3.536, 1.378]], "Se": [[10.409, 13.707, 12.858], [1.229, 6.841, 0.419], [2.947, 4.156, 10.052], [3.245, 3.781, 1.566], [8.447, 13.666, 2.841], [12.484, 8.307, 11.601], [9.369, 12.36, 6.236], [2.684, 0.701, 7.873], [12.989, 0.714, 7.177], [6.876, 0.903, 0.401], [1.828, 7.424, 11.324], [11.995, 10.354, 13.9], [12.158, 12.946, 4.139], [1.927, 11.835, 3.528], [3.371, 0.064, 0.391], [5.116, 0.856, 11.259], [14.146, 6.376, 8.47], [10.555, 13.678, 9.249], [7.033, 6.068, 12.203], [13.728, 12.852, 10.943], [3.456, 3.865, 5.515]], "Te": [[6.975, 6.491, 2.017], [6.558, 4.666, 7.701], [5.654, 11.73, 12.883], [10.387, 5.43, 10.543], [1.594, 10.451, 9.093], [4.556, 8.01, 13.861], [14.05, 13.741, 0.736], [5.305, 7.47, 9.689], [8.394, 9.928, 11.269], [6.726, 2.946, 3.388], [3.465, 7.754, 3.708], [5.929, 10.893, 4.329], [13.784, 4.442, 12.055], [9.368, 3.799, 13.989], [12.636, 9.777, 6.33], [1.097, 1.138, 4.008], [1.533, 10.867, 12.998], [11.132, 5.945, 6.817], [7.996, 8.06, 5.563], [9.981, 9.915, 2.973], [12.897, 6.999, 3.368], [1.685, 1.51, 12.091]]}}, "run_times": ["melt and quench on a learned NEP in LAMMPS, and an anneal on PET-MAD-S 1.6, 6 runs (96 to 104 atoms): 883 to 1,253 s each on 4 vCPUs (AMD EPYC).", "r²SCAN+rVV10 relaxation in VASP, 6 runs (96 to 104 atoms): 714 to 1,146 s each on 16 vCPUs (AMD EPYC, Intel Xeon).", "r²SCAN response to a field in VASP, 2 runs (96 atoms): 1,157 to 2,702 s each on 16 vCPUs (AMD EPYC, Intel Xeon).", "r²SCAN+rVV10 elastic constants in VASP, 6 runs (96 to 104 atoms): 642 to 1,084 s each on 16 vCPUs (AMD EPYC, Intel Xeon).", "HSE06 levels in VASP, 4 runs (96 to 104 atoms): 131 to 238 s each on 16 vCPUs (AMD EPYC, Intel Xeon).", "r²SCAN optical spectrum in VASP, 4 runs (96 to 104 atoms): 380 to 843 s each on 16 vCPUs (AMD EPYC, Intel Xeon).", "r²SCAN response to a field in VASP, with no result, 2 runs: 67 to 7,912 s each on 16 vCPUs (AMD EPYC, Intel Xeon).", "r²SCAN+rVV10 force constants in VASP (96 atoms): 401 s on 16 vCPUs (AMD EPYC)."]}